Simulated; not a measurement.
{"formula": "CsLiRu2O8", "space_group": "C2/m", "property": "band gap", "method": {"name": "HSE06, without phonons or spin–orbit coupling", "program": "dft", "known_error": "In our one test on a magnet of a 4d or 5d metal HSE06's gap was about 2 eV wider than the measured one, and in 44 magnetic insulators of 3d metals it missed by 0.7 eV on average."}, "notes": ["The least direct gap is taken within one spin.", "HSE06's band edges were sought on its k-mesh, at points where the ground state's bands lie at or near their edges, and where its own levels pointed to a narrower gap. So a place that symmetry doesn't fix is usually taken from those bands, and is only rough.", "An atomic sphere holds only a third to three quarters of a 4d or 5d ion's spin.", "Coordinates of k are in the reciprocal axes of the conventional cell.", "The remaining notes are on the crystal's structure and ground state.", "Without a U, r²SCAN can turn an insulating oxide or halide with moments into a metal.", "r²SCAN can give a metal moments that are too large, or that the real one lacks, and can choose the wrong order."], "caution": "Some of these results are doubtful; see the notes after them.", "values": {"band_gap_eV": 1.12, "gap_type": "indirect, but nearly direct", "valence_top_at": "near k = (0, 0.67, 0.33)", "conduction_bottom_at": "zone-boundary point k = (1, 0, −0.5)", "least_direct_gap_eV": 1.13, "least_direct_gap_at": "zone-boundary point k = (1, 0, −0.5)", "sizes_of_the_largest_moments_within_atomic_spheres_μB": {"Ru": 0.38, "O": 0.11}}, "structure": {"cell": {"a": 8.579, "b": 5.845, "c": 8.46, "beta": 98.83}, "sites": [["Cs", "2a", 0, 0, 0], ["Li", "2c", 0, 0, 0.5], ["Ru", "4i", 0.391, 0, 0.6901], ["O", "4i", 0.2407, 0, 0.5316], ["O", "4i", 0.3293, 0, 0.8749], ["O", "8j", -0.0042, 0.2577, 0.3219]], "relaxed_in": "r²SCAN", "starting_structure": "a calculated one from the Alexandria database"}, "ground_state": {"method": "r²SCAN", "program": "dft", "energy_above_hull_meV_per_atom": 42, "band_gap_eV": 0.0, "magnetic_order": "ferromagnetic", "kind_of_order_is_decided_in_this_method": false}, "notes_on_the_results": {"notes": ["Both edges belong to the majority spin.", "HSE06 can hold up moments and open a false gap in a compound of a 4d or 5d metal that is really a metal, as many ruthenates and molybdates are.", "The structure was relaxed as a metal's, since r²SCAN leaves it no gap.", "The remaining notes are on the crystal's structure and ground state.", "The magnetic order is undecided, since the lowest states are too close to rank with confidence.", "The ground state leaves out spin–orbit coupling, which is strong on Ru, and can change or remove the moments, and with them the order and any gap."]}, "run_times": {"this_property": ["HSE06 single point with band energies, 2 runs (12 atoms, 108 k-points, spin-polarised): 31 s (bands at 11 k-points) and 2.2 min (bands at 5 k-points) on 16 vCPUs."]}}